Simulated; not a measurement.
{"formula": "Y3N2S", "space_group": "P6_3/mmc", "property": "optical response and colour of a metal", "method": {"name": "r²SCAN", "program": "dft", "known_error": "In our tests on 21 metals, its reflectance near 633 nm missed the measured one by 4 percentage points in the median, but by 19 to 28 in copper, TiN and AuAl₂, and in an earlier test by 38 in VN."}, "notes": ["The spectrum is that of independent particles, without local fields or spin–orbit coupling. The free electrons' damping isn't calculated, but taken as 0.1 eV. The transitions between bands are smeared by 0.1 eV, and their lifetimes, which would smooth peaks and dips, are left out.", "A reflectance is a flat surface's at normal incidence, and the colour is that of its mirror reflection in daylight. They and ε are means over polarisations. The film is free-standing and has that mean ε, and the sunlight is AM1.5G. The sphere is far smaller than the wavelength, and a value for a range is a mean over photon energy. The dip is the lowest clear local minimum from 390 to 750 nm, and its place is only rough.", "The lowest plasmon is taken as the first energy at which ε₁ rises through zero with an ε₂ under 2, or under 5 if that zero is sharp. The strongest peak of energy loss can lie far higher. Over 8 eV ε₁ often grazes zero, so the plasmon can be many eV wide, and another zero could have counted. Its energy hasn't been tested against measurement."], "values": {"unscreened_plasma_energy_of_free_electrons_eV": 3.57, "least_unscreened_plasma_energy_over_polarisations_eV": 0.93, "polarisation_of_plasmon_and_onset": "across c", "lowest_plasmon_eV": 14.6, "interband_onset_eV": 0.86, "reflectance_percent": {"450 nm": 12, "550 nm": 18, "633 nm": 33, "650 nm": 36}, "permittivity_at_633_nm": {"ε1": -1.6, "ε2": 3.8}, "dip_in_reflectance": {"wavelength_nm": 480, "reflectance_percent": 8}, "interband_ε2": {"0.5 eV": 0.0, "0.75 eV": 0.33, "1 eV": 6.8, "1.25 eV": 17, "1.5 eV": 12, "2 eV": 3.3, "3 eV": 0.96, "5 eV": 5.5}, "plasmonic_quality_−ε1/ε2_at_633_nm": 0.42, "colour_CIELAB": {"L*": 52, "a*": 16, "b*": 18, "C*": 24}, "sunlight_absorbed_by_an_opaque_piece_percent": 59, "daylight_through_a_10_nm_film_percent": 81, "width_of_hyperbolic_range_eV": 0.85, "absorption_of_a_small_sphere_in_water_um2_per_um3": {"400 to 700 nm": 15, "700 to 1350 nm": 18}, "mean_interband_ε2_from_800_to_2500_nm": 7.9}, "structure": {"cell": {"a": 3.56, "c": 18.309}, "sites": [["Y", "2a", 0, 0, 0], ["Y", "4f", "1/3", "2/3", 0.1462], ["N", "4f", "1/3", "2/3", 0.5796], ["S", "2b", 0, 0, 0.25]], "relaxed_in": "r²SCAN", "starting_structure": "a calculated one from the Open Quantum Materials Database"}, "ground_state": {"method": "r²SCAN", "program": "dft", "energy_above_hull_meV_per_atom": 8, "magnetic_order": "none"}, "notes_on_the_results": {"notes": ["The free electrons' plasma energy is 3.57 eV (4.3 across c and 0.9 along c). The plasmon is given for light polarised across c, where the crystal conducts best. That polarisation's ε₁ first rises through zero at 1.95 eV, but with an ε₂ of 2.5 that is too damped to count as a plasmon. With such a loss a zero counts only if its width is under a fifth of its energy, and this one's width is 0.99 eV. The lowest zero that is sharp, or has little loss, is the plasmon at 14.60 eV. By axis, the lowest plasmons are: none under 8 eV (a zero at 1.95 eV is too damped) across c and 2.45 eV (a zero at 0.19 eV is too damped) along c.", "Up to 8 eV, the mean ε₂ of the transitions between bands has a local peak of 19 at 1.3 eV. For light polarised across c, the ε₂ of the transitions between bands first reaches 1 at 0.86 eV. A clear window, in which it stays under 1 just above the plasmon, is looked for only where the plasmon lies under 5 eV.", "At 633 nm, by axis, ε is 0.06 + 2.5i across c and −5.0 + 6.5i along c. Depending on the polarisation, it reflects 21% across c and 57% along c, a contrast of 35 points by the unrounded values.", "Between 0.5 and 5 eV, a small sphere of it in water absorbs with its most prominent peak at 1.84 eV, where its cross-section for each volume is 29 μm² per μm³ and ε is −0.56 + 3.1i for the polarisation that absorbs most. The sphere's plasmon needs ε₁ near −3.5 and a small ε₂.", "From 0.3 eV, the lowest energy that is looked at, to 1.15 eV the crystal is hyperbolic: ε₁ is negative for one polarisation and positive for another, and in both larger in size than ε₂. The loss matters least at 0.68 eV, where ε is −30 + 5.9i across c and 23 + 0.33i along c. Its upper end is set by the negative ε₁, and just beyond it ε is −4.1 + 4.4i across c.", "The remaining notes are on the crystal's structure and ground state.", "The crystal lies 8 meV per atom above another structure of this formula, one from OQMD in space group P-3m1."]}, "run_times": {"this_property": ["r²SCAN single point with independent-particle optics (12 atoms, 432 k-points, 140 bands, k·p interpolation between the k-points): 90 s on 4 vCPUs (AMD EPYC)."]}}